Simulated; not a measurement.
{"material": "MnB on ZnO(0001)", "family": "contacts to zinc oxide and gallium oxide", "design": {"semiconductor": "ZnO", "face": "(0001)", "contact": "MnB"}, "method": "Our DFT code. The contact is strained by up to 7% to fit the semiconductor's face, in up to eight orientations. For each, the learned potential PET-MAD searches where the two crystals end and how their outer atoms lie. Cells are ranked by its interface energy plus its energy for straining 1 nm of the contact. The lowest four, of those within 0.4 J/m² of the lowest, are relaxed in r²SCAN with PAW at 480 eV. Each alternates semiconductor and contact, with no vacuum and two interfaces, which are searched separately. Unless the face is polar, its barrier is the mean of the two. The electrostatic potential in the semiconductor's middle places the bulk's HSE06 band edges against r²SCAN's Fermi level, and the result is the mean over the cells. A cell's k-mesh is shifted to leave out the zone's centre and its other high-symmetry points, so that r²SCAN's narrow gap holds the Fermi level back less. VASP supplied the edges' small steps from the k-mesh to the true extrema, and the valence edge's rise by spin–orbit coupling.", "check_against_measurements": {"summary": "This method failed its comparison with measurements on such contacts. Against published electron barriers of 28 contacts on ZnO and β-Ga₂O₃, it was 0.57 eV off (root mean square), and 0.28 eV too low on average. The difference between two contacts was 0.75 eV off, which is worse than the 0.25 eV of predicting none, as it makes barriers vary with the metal far more than measured ones do. Compounds and interface energies are unchecked. That comparison came before the search was made to favour stoichiometric faces, and a rerun of most of its cases was still worse than predicting none. The calculated gaps of ZnO and β-Ga₂O₃ are only 2.50 and 4.19 eV, against a measured 3.35 (as quoted in Allen's thesis, University of Canterbury, 2008) and 4.88 (as quoted by Mock et al., Physical Review B 96, 245205, 2017), so hole barriers are probably too low. So these values are this method's, and aren't known to be a real contact's.", "properties": {}}, "no_result": "3 of its 3 cells gave no result, as their electrons didn't reach self-consistency, their distances or energies were impossible, or their runs were lost.", "run_times": ["structure search with the learned potential PET-MAD, 4 runs (124 to 215 atoms): 842 to 1,230 s each on 16 vCPUs (AMD EPYC).", "r²SCAN relaxation in our DFT code, with no result, 2 runs: 5,886 to 9,051 s each on 16 vCPUs (Intel Xeon).", "r²SCAN relaxation in our DFT code (124 atoms): 6,136 s on 16 vCPUs (Intel Xeon).", "a step, with no result: 14,614 s on 16 vCPUs (Intel Xeon)."]}